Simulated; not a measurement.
{"formula": "LiNbO2", "space_group": "R3m", "property": "surface energy and band edges", "of": {"face": "(1 0 -1 1)", "terminations": ["Li, with O at 1.02 Å beneath it as cut", "Nb, with O at 0.62 Å beneath it as cut"]}, "method": {"name": "r²SCAN on a slab, with HSE06 for the band edges that are marked so", "program": "dft", "known_error": "We haven't tested such a face's values against measurement."}, "notes": ["The surface stress is rough: in our test on one face of a metal, it went from 0.8 to 1.9 N/m with the mesh and the thickness.", "The cut breaks 19.3 Li–O (2.08 to 2.18 Å), 12.9 Nb–Nb (2.90 Å) and 12.9 Nb–O (2.13 to 2.14 Å) bonds per nm², for the two new faces together.", "The slab's two sides differ, so its energy and stress are their means, and any pair of numbers is in the order of the terminations.", "The slab is bare and stoichiometric. A learned potential (PET-OMat) chose its cut and starting positions, from which r²SCAN relaxed it, with its middle held. A reconstruction may have been missed.", "The remaining notes are on the crystal's structure and ground state.", "The gap in r²SCAN is typically 20 to 30% too narrow, by our tests."], "caution": "Some of these results are doubtful; see the notes after them.", "values": {"mean_surface_energy_J_per_m2": 1.97, "ionisation_energy_eV": null, "electron_affinity_eV": null, "mean_tensile_surface_stress_averaged_over_directions_N_per_m": 1.0, "outer_atoms_move_out_from_slab_middle_A": [{"Li": -0.58}, {"Nb": -0.05}]}, "structure": {"cell": {"a": 2.896, "c": 15.904}, "sites": [["Li", "3a", 0, 0, 0], ["Nb", "3a", 0, 0, 0.1717], ["O", "3a", 0, 0, 0.4216], ["O", "3a", 0, 0, 0.5889]], "relaxed_in": "r²SCAN", "starting_structure": "a calculated one from the Alexandria database", "slab": {"atoms": 36, "thickness_A": 22.3, "surface_cell": {"a": 2.9, "b": 5.56, "gamma": 105.1}}}, "ground_state": {"method": "r²SCAN", "program": "dft", "energy_above_hull_meV_per_atom": 26, "magnetic_order": "none"}, "notes_on_the_results": {"notes": ["Those differ slightly, which adds to the error of any difference between the runs, and can by itself fail a check.", "Once relaxed, the slab seems to have an electric field inside, which tilts its levels from one face to the other. So its levels are unreliable, and aren't given as values.", "The slab has next to no gap, because its faces have states of their own or charge passes between them. Moments or a larger reconstruction could open a gap and lower the energy.", "The remaining notes are on the crystal's structure and ground state.", "The crystal lies 26 meV per atom above another structure of this formula, a measured one (COD 1008671) in space group P6_3/mmc."]}, "run_times": {"this_property": ["The learned potential PET-OMat, first guess at the structure, which DFT may not use (4 atoms): 9 s on 4 vCPUs (AMD EPYC).", "The learned potential PET-OMat, screening and relaxations of candidate slabs, 4 runs (at most 128 atoms): from 46 s (1 face) to 3.5 min (12 faces) on 16 vCPUs (AMD EPYC), summing to 6.9 min.", "r²SCAN single point, 2 runs (28 k-points, cell with vacuum): 37 s (24 atoms) and 59 s (32 atoms) on 4 vCPUs (AMD EPYC).", "r²SCAN single point, 5 runs (cell with vacuum): from 41 s (36 atoms, 28 k-points) to 3.1 min (36 atoms, 190 k-points) on 16 vCPUs (AMD EPYC), summing to 7.0 min.", "r²SCAN single point, 8 runs: from 7 s (4 atoms, 280 k-points) to 60 s (4 atoms, 5,320 k-points) on 4 vCPUs (AMD EPYC), summing to 3.4 min.", "r²SCAN single point, 10 runs: from 17 s (40 atoms, 28 k-points, cell with vacuum) to 2.5 min (52 atoms, 114 k-points, cell with vacuum) on 16 vCPUs (AMD EPYC), summing to 11 min.", "r²SCAN relaxation in a fixed cell, 3 runs (cell with vacuum): from 70 s (24 atoms, 24 k-points, 5 steps) to 3.5 min (32 atoms, 104 k-points, 5 steps) on 16 vCPUs (AMD EPYC), summing to 6.0 min.", "r²SCAN single point with band energies (32 atoms, 209 k-points, bands at 43 k-points, cell with vacuum): 2.3 min on 16 vCPUs (AMD EPYC).", "HSE06 single point with band energies (4 atoms, 256 k-points, bands at 2 k-points): 10 s on 16 vCPUs (AMD EPYC).", "r²SCAN single point with band energies, 2 runs (4 atoms, bands at 1 k-point): 4 s (196 k-points) and 5 s (256 k-points) on 4 vCPUs (AMD EPYC).", "r²SCAN single point with band energies (36 atoms, 190 k-points, bands at 59 k-points, cell with vacuum): 2.3 min on 16 vCPUs (AMD EPYC).", "HSE06 single point, 2 runs (24 atoms, 28 k-points, cell with vacuum): 3.1 to 6.5 min each on 16 vCPUs (AMD EPYC).", "r²SCAN relaxation in a fixed cell, 6 runs (cell with vacuum): from 17 s (24 atoms, 18 k-points, 6 steps) to 89 s (52 atoms, 52 k-points, 7 steps) on 16 vCPUs (AMD EPYC), summing to 4.6 min.", "HSE06 single point (36 atoms, 14 k-points, cell with vacuum): 90 s on 16 vCPUs (AMD EPYC).", "Together these used 14 vCPU-hours.", "These runs were for 4 cuts of its faces together."]}}